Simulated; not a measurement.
{"material": "SrVO₃ on 6H-SiC(0001)", "family": "contacts to silicon carbide", "design": {"semiconductor": "6H-SiC", "face": "(0001)", "contact": "SrVO3"}, "name": "SrVO₃ on 6H-SiC(0001)", "semiconductor": "6H-SiC", "semiconductor_face": "(0001)", "contact": "SrVO3", "contact_structure": "relaxed from COD 1512117", "contact_space_group": "Pm-3m", "spin": "none, so any magnetic order is left out", "terminating_element": null, "segregated_element": null, "method": "Periodic cells of alternating semiconductor and contact, each with two interfaces and its own orientation of the contact, which takes the strain. The learned potential PET-MAD chose each cell's endings and arrangement. Our DFT code then relaxed all but the semiconductor's middle in r²SCAN (PAW, 480 eV). A barrier joins r²SCAN's Fermi level to the bulk's HSE06 band edges through the electrostatic potential in that middle, with spin–orbit coupling in the valence edge. It is the named face's, and the interface energy is the mean of that face's and the opposite one's. The interface energy is against the bulk semiconductor and the strained contact, whose strain energy is the learned potential's, at the chemical potentials given, which are in the middle of any range that is left free, and against the pure element for any added atoms. That with no reservoir has each cell at the potentials that favour it least, of those that the two crystals allow. A relaxation has settled once its forces are under 0.12 eV/Å and the next step promises under 0.03 eV, or once they are under 0.35 eV/Å and two steps have gained under 0.03 eV.", "check_against_measurements": {"summary": "This method failed its comparison with measurements on such contacts. Against 8 published barriers of cleanly laid or reacted contacts on bare 6H-SiC, it was 0.39 eV off (root mean square), and 0.18 eV too high on average. Seven more, on oxygen-covered 3C-SiC, were 0.71 eV too low. Over all 15, the difference between two contacts was 0.51 eV off, which is worse than the 0.41 eV of predicting none, and had the right sign in only 12 of 23 pairs that differ by 0.2 eV or more. Most compounds, and interface energies, are unchecked. The calculated gaps are 0.11 to 0.14 eV under the measured ones in Hara's thesis (Kyoto University). So these values are this method's, and aren't known to be a real contact's.", "properties": {}}, "notes": ["on this polar face the barrier is rough, as the potential's slope in the semiconductor's middle is followed in a straight line to the face", "every interface is clean and at 0 K; the search lets the outer 3 to 4 Å of each crystal mix, which for a reactive metal can take up most or all of the contact, as that may be only 11 Å thick", "the search is short and can miss the lowest arrangement, and the barriers have no image lowering or band bending", "the k-mesh is shifted to leave out the zone's centre, so states at a band's very edge aren't sampled; a negative barrier means that the Fermi level lies in the band, and its size is rough", "VASP supplied the band edges' small steps from the k-mesh to the true extrema, and the spin–orbit shift", "the search could add or remove outer atoms, so the element that meets the contact needn't be the one that usually ends this face"], "caution": "Some of these results are doubtful; see the notes after them.", "electron_barrier_eV": -0.6, "hole_barrier_eV": 3.51, "hse06_band_gap_eV": 2.91, "interface_energy_J_per_m2": -2.34, "interface_energy_with_no_reservoir_J_per_m2": 4.58, "values_are": "means over the cells", "cells_without_a_result": 0, "barrier_standard_error_eV": 0.27, "barrier_standard_error_is": "from the 0.27 eV by which such a contact's cells usually scatter", "chemical_potentials_against_the_elements_eV": {"Si": -0.36, "C": -0.36, "Sr": -5.05, "V": -5.05, "O": -1.68}, "cells": [{"contact_face": "(111)", "contact_strains_percent": [-1.6, -1.6], "area_angstrom2": 24.6, "formula": "C24O18Si27Sr4V4", "electron_barrier_eV": -0.6, "hole_barrier_eV": 3.51, "interface_energy_J_per_m2": -2.34, "rough_electron_barrier_at_the_opposite_face_eV": 2.93, "k_mesh": [6, 6, 1], "largest_force_eV_per_angstrom": 0.05, "relaxation_settled": true, "thickest_mixed_layer_angstrom": 1.0, "contact_atoms": 26, "contact_atoms_over_3.6_angstrom_from_the_semiconductors": 9, "structure_from_the_learned_potential": {"lattice_angstrom": [[0.0, 5.329, 0.0], [-4.615, -2.664, 0.0], [-0.206, 0.897, 33.961]], "species": ["O", "O", "Sr", "O", "Si", "O", "O", "O", "Si", "C", "C", "C", "Si", "Si", "Si", "C", "C", "C", "Si", "Si", "Si", "C", "C", "C", "Si", "Si", "Si", "C", "C", "C", "Si", "Si", "Si", "C", "C", "C", "Si", "Si", "Si", "C", "C", "C", "Si", "Si", "Si", "C", "C", "C", "Si", "Si", "Si", "C", "C", "C", "Si", "Si", "Si", "O", "O", "O", "Si", "V", "O", "O", "O", "Sr", "V", "O", "O", "O", "Sr", "V", "O", "O", "O", "Sr", "V"], "cartesian_positions_angstrom": [[-3.79, -2.157, -12.972], [-3.711, 0.466, -12.962], [-1.472, 1.792, -12.73], [-1.541, -0.903, -12.48], [-1.524, 4.435, -10.835], [-0.746, 3.056, -10.438], [-0.783, 0.501, -10.433], [-3.058, -0.92, -10.318], [-4.582, -0.896, -9.734], [-0.004, 1.778, -7.908], [-3.081, 1.776, -7.728], [-1.538, -0.888, -7.668], [-3.064, 0.019, -7.29], [-1.564, 2.665, -7.292], [-4.607, 2.645, -7.287], [-3.092, -0.007, -5.33], [0.0, 0.015, -5.329], [-1.529, 2.655, -5.33], [-0.002, 1.776, -4.731], [-1.54, 4.44, -4.749], [-3.078, 1.776, -4.747], [0.0, 1.776, -2.831], [-1.538, 4.441, -2.831], [-3.077, 1.776, -2.831], [-1.538, 0.888, -2.204], [-3.077, -1.776, -2.204], [0.0, 3.553, -2.204], [-1.538, 0.888, -0.317], [-3.077, -1.776, -0.317], [0.0, 3.553, -0.317], [-3.077, 0.0, 0.314], [0.0, 0.0, 0.314], [-1.538, 2.664, 0.314], [-3.077, 0.0, 2.206], [0.0, 0.0, 2.206], [-1.538, 2.664, 2.206], [-1.538, 0.888, 2.831], [-3.077, -1.776, 2.831], [0.0, 3.553, 2.831], [-1.537, 0.888, 4.732], [-3.078, -1.776, 4.731], [0.0, 3.555, 4.732], [-0.0, 1.78, 5.34], [-1.541, 4.439, 5.34], [-3.074, 1.775, 5.34], [-3.07, 1.774, 7.252], [-4.615, -0.88, 7.253], [-1.542, 4.439, 7.252], [-4.614, 2.665, 7.828], [-3.075, 0.001, 7.864], [-1.538, 2.666, 7.864], [-4.614, 2.666, 9.718], [-3.074, 0.002, 9.813], [-1.538, 2.666, 9.817], [-0.002, 1.746, 10.353], [-1.506, 4.455, 10.358], [-3.102, 1.798, 10.357], [-4.595, -1.1, 12.031], [-3.278, 1.876, 12.036], [-1.354, -0.759, 12.034], [-4.618, -2.648, 12.988], [-3.08, 0.025, 13.152], [-1.396, 0.3, 14.116], [-4.159, 1.355, 14.138], [-3.693, -1.57, 14.136], [-1.547, 2.69, 14.505], [-4.635, -2.634, 15.672], [-3.117, 2.628, 16.669], [-0.878, 4.055, 16.59], [-0.75, 1.412, 16.59], [-3.075, 0.029, 16.894], [-1.57, 2.693, 17.839], [-4.57, 0.074, 18.812], [-2.21, 1.333, 18.944], [-2.274, -1.31, 18.955], [-4.675, -2.64, 19.076], [-3.266, 0.032, 20.209]]}, "structure_relaxed_in_r2scan": {"lattice_angstrom": [[0.0, 5.329, 0.0], [-4.615, -2.664, 0.0], [-0.203, 0.894, 33.984]], "species": ["O", "O", "Sr", "O", "Si", "O", "O", "O", "Si", "C", "C", "C", "Si", "Si", "Si", "C", "C", "C", "Si", "Si", "Si", "C", "C", "C", "Si", "Si", "Si", "C", "C", "C", "Si", "Si", "Si", "C", "C", "C", "Si", "Si", "Si", "C", "C", "C", "Si", "Si", "Si", "C", "C", "C", "Si", "Si", "Si", "C", "C", "C", "Si", "Si", "Si", "O", "O", "O", "Si", "V", "O", "O", "O", "Sr", "V", "O", "O", "O", "Sr", "V", "O", "O", "O", "Sr", "V"], "cartesian_positions_angstrom": [[-3.787, -2.162, -12.964], [-3.704, 0.465, -12.961], [-1.472, 1.786, -12.714], [-1.541, -0.907, -12.472], [-1.51, 4.433, -10.832], [-0.744, 3.048, -10.426], [-0.762, 0.498, -10.425], [-3.039, -0.908, -10.296], [-4.566, -0.897, -9.722], [0.002, 1.771, -7.905], [-3.077, 1.771, -7.739], [-1.534, -0.892, -7.616], [-3.077, 0.022, -7.268], [-1.559, 2.643, -7.279], [-4.588, 2.649, -7.265], [-3.088, -0.007, -5.32], [0.002, 0.014, -5.319], [-1.528, 2.658, -5.323], [-0.0, 1.777, -4.722], [-1.538, 4.441, -4.747], [-3.076, 1.776, -4.747], [0.0, 1.776, -2.831], [-1.538, 4.441, -2.831], [-3.077, 1.776, -2.831], [-1.538, 0.888, -2.204], [-3.077, -1.776, -2.204], [0.0, 3.553, -2.204], [-1.538, 0.888, -0.317], [-3.077, -1.776, -0.317], [0.0, 3.553, -0.317], [-3.077, 0.0, 0.314], [0.0, 0.0, 0.314], [-1.538, 2.664, 0.314], [-3.077, 0.0, 2.206], [0.0, 0.0, 2.206], [-1.538, 2.664, 2.206], [-1.538, 0.888, 2.831], [-3.077, -1.776, 2.831], [0.0, 3.553, 2.831], [-1.537, 0.888, 4.735], [-3.078, -1.777, 4.735], [-0.001, 3.555, 4.735], [0.0, 1.781, 5.342], [-1.542, 4.44, 5.342], [-3.074, 1.775, 5.342], [-3.072, 1.775, 7.248], [-4.616, -0.88, 7.248], [-1.543, 4.438, 7.248], [-4.615, 2.666, 7.835], [-3.076, 0.001, 7.872], [-1.539, 2.665, 7.875], [-4.615, 2.666, 9.708], [-3.076, 0.003, 9.812], [-1.539, 2.666, 9.815], [-0.002, 1.744, 10.364], [-1.507, 4.458, 10.366], [-3.106, 1.799, 10.368], [-4.592, -1.12, 12.029], [-3.294, 1.88, 12.034], [-1.346, -0.75, 12.029], [-4.622, -2.654, 13.02], [-3.081, 0.015, 13.144], [-1.405, 0.28, 14.113], [-4.156, 1.338, 14.128], [-3.706, -1.571, 14.133], [-1.549, 2.679, 14.569], [-4.626, -2.647, 15.712], [-3.107, 2.614, 16.691], [-0.872, 4.043, 16.621], [-0.746, 1.402, 16.62], [-3.068, 0.018, 16.944], [-1.563, 2.684, 17.861], [-4.576, 0.066, 18.854], [-2.211, 1.333, 18.965], [-2.274, -1.313, 18.977], [-4.673, -2.648, 19.114], [-3.269, 0.021, 20.221]]}}], "notes_on_the_results": {"notes": ["at electron barriers under 0.04 eV the Fermi level is inside r²SCAN's own conduction band, whose electrons may hold the barrier up", "a negative interface energy may mean that the two crystals gain by reacting, or may come from where a free chemical potential was put in its range. The barrier is that of the arrangements found, and another search could give a different one", "the search could add or remove atoms at the chemical potentials given, as if from a reservoir, and the interface energy includes what that gained; had the two crystals been their only source, with pure elements left over, the same cells would give 4.58 J/m², or less if those elements reacted in turn"]}, "run_times": ["structure search with the learned potential PET-MAD, 2 runs (77 to 135 atoms): 719 to 956 s each on 16 vCPUs (AMD EPYC).", "r²SCAN relaxation in our DFT code (77 atoms): 98 s on 16 vCPUs (Intel Xeon).", "r²SCAN single point in our DFT code (77 atoms): 132 s on 16 vCPUs (AMD EPYC)."]}